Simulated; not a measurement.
{"property": "adsorption energy", "adsorbate": "SiMe3F", "adsorbate_name": "fluorotrimethylsilane", "adsorbate_formula": "C3H9FSi", "surface": "bare Cu(111)", "series": ["Adsorption of trimethylsilyl compounds, Me3SiX, on bare Cu(111), changing the group X", "Adsorption of SiMe3F on the close-packed faces of bare metals, changing the metal", "Adsorption of SiMe3F on the metals, nitrides and oxides that meet in selective deposition, changing the surface"], "definition": "The energy of the slab with one adsorbate, less those of the relaxed clean slab and the free adsorbate, so that a negative one means binding. It has no zero-point, thermal or spin–orbit term.", "method": "Plane-wave PAW DFT, with a dipole correction and Gaussian smearing of 0.2 eV, extrapolated to none. r²SCAN+rVV10 relaxed the slabs at a cutoff of 570 eV with a shifted 2×2 mesh, and their energies are single points with a shifted 4×4 mesh. rev-vdW-DF2 and vdW-DF2 each relaxed the lowest structure and its references again, with no search of its own (so a looser form may be lower in it) and with the slab scaled to its own lattice, at 510 eV (570 for vdW-DF2). The free adsorbate is in a box, at Γ with 0.01 eV of smearing, relaxed from a conformer that the learned potential OrbMol chose. The DFT code's cutoffs are the middle of a smooth edge, and its single points have its search for lower electronic states. The slab's runs have no spin.", "slab": "The slab was cut from the bulk crystal, with 4 atomic layers. The lowest 2 are held at the bulk's places. Its cell has 64 Cu, and one adsorbate on one side, which is 1.14 per nm².", "search": "The learned potential PET-MAD with D3 and another learned potential proposed poses from 240 starts and 48 further moves. DFT took a few steps in 10 trials, and went on to relax 4. The search was for the whole molecule, and didn't look for its reactions, whose products may lie much lower. Starts were put in contact, so a barrier may lie between the gas and a structure here.", "known_errors": "Against 16 measured energies of NH₃ and small organic molecules on Cu, Ag, Au and Pt, r²SCAN+rVV10 failed our check. It missed them by 0.22 eV on average (31% of their mean), always binding too strongly, and changes between like cases by 0.22 eV (42%). The other methods' errors in the energies were 11% in rev-vdW-DF2, 34% in vdW-DF2 and 55% in RPBE (4 cases). None of those adsorbates had F or Si. Against the RPA on its own structures, on Cu, Ru, Mo and TiN, r²SCAN+rVV10 bound molecules more strongly by 0.42 eV on average (44%, in 38 cases), and atoms and radicals by 0.45 eV (12%, in 17). rev-vdW-DF2 did so by 21% and 13%. In 70 random cases, two searches that were at least as thorough as this one differed by over 0.05 eV in five (by up to 1.2 eV, or about 50%), and in a sixth only one of them found a minimum with the molecule whole. So a lower structure is missed in a few per cent or more. In 25 cases, 1.3 to 2 times the area moved the energy by 0.02 eV on average (1%), and 0.19 at most. On ten metallic faces two more held layers moved CO's and O's energies by 0.06 eV on average (2%), and by 0.13 at most.", "adsorption_energy_eV": {"r²SCAN+rVV10": -0.48, "rev-vdW-DF2": -0.35, "vdW-DF2": -0.34}, "agreement": "The 3 functionals agree on the sign. They span 0.14 eV, or 29% of r²SCAN+rVV10's value.", "in_r²SCAN+rVV10": {"geometry": {"about": "A bond here is a distance within 0.4 Å of the sum of two covalent radii, or 0.3 Å with H, and a partial one within about 0.7 Å.", "binding": "Its F is near enough to the surface's Cu for a long or partial bond.", "bonds_to_the_surface": {"adsorbate F (which had bonds to 1 Si) to surface Cu": {"ang": [2.43], "bond_index_ICOBI": [0.04]}}, "height_of_its_lowest_F_over_the_outermost_Cu_ang": 2.46, "its_most_changed_bonds_free_and_adsorbed_ang": {"Si–F": [[1.61, 1.631]]}, "largest_move_in_the_slab_but_for_H_ang": {"Cu": 0.04}, "shortest_distance_to_its_periodic_images_ang": 5.21}, "parts_of_the_energy_eV": {"straining_the_slab": 0.01, "straining_the_adsorbate": 0.02, "between_its_periodic_images_without_the_slab": 0.0, "joining_the_two_in_those_shapes": -0.51}, "rVV10's_term_within_the_whole_eV": -0.34, "bader_charges_e": {"net_on_the_adsorbate's_atoms": -0.06, "at_its_closest_bonds_before_and_after": {"adsorbate F (which had bonds to 1 Si)": [-0.88, -0.9], "surface Cu": [-0.03, 0.09]}}, "dipole_of_the_free_adsorbate_debye": 1.78, "work_function_clean_and_covered_eV": [4.93, 3.99], "d_band_centre_of_the_clean_site_from_the_fermi_level_eV": {"Cu": -2.6}, "structure": {"about": "In Å, from the slab's nearest atom, with z along the outward normal.", "cell_ang": [[10.07, 0.0, 0.0], [-5.035, 8.721, 0.0], [0.0, 0.0, 27.0]], "adsorbate": ["Si -0.02 0.95 3.64", "C -0.01 -0.06 5.20", "H -0.89 -0.70 5.25", "H -0.01 0.59 6.08", "H 0.88 -0.69 5.24", "C 1.51 1.98 3.46", "H 2.40 1.36 3.39", "H 1.47 2.60 2.55", "H 1.63 2.66 4.31", "C -1.58 1.95 3.46", "H -1.55 2.56 2.55", "H -1.71 2.62 4.31", "H -2.46 1.30 3.40", "F -0.01 -0.14 2.42"], "nearest_atoms_of_the_slab": ["Cu 0.00 0.00 0.00", "Cu 1.26 2.19 -0.05", "Cu -1.26 2.19 -0.05", "Cu -2.52 4.36 -0.04", "Cu 2.52 4.36 -0.04", "Cu -3.78 2.18 -0.04", "Cu -1.27 -2.19 -0.04", "Cu 1.27 -2.19 -0.04", "Cu 0.00 4.36 -0.04", "Cu 3.78 2.18 -0.04", "Cu -2.53 0.00 -0.04", "Cu 2.53 0.00 -0.04"]}}, "as_the_other_functionals_relaxed_it": {"rev-vdW-DF2": {"lattice_longer_by_percent": 1.3, "binding": "No atom of it is within bonding distance of the surface, and it has no ordinary hydrogen bond.", "distance_from_its_F_to_Cu_ang": 2.65}, "vdW-DF2": {"lattice_longer_by_percent": 5.4, "binding": "No atom of it is within bonding distance of the surface, and it has no ordinary hydrogen bond.", "distance_from_its_F_to_Cu_ang": 2.83}}, "orbital_levels_from_the_vacuum_eV": {"about": "An empty level within 1.2 eV of the vacuum is left out.", "r²SCAN+rVV10": {"free_adsorbate": {"highest_filled": -7.49}}}, "runs_below": "They are those on the slab with its adsorbate, and any that ran out of memory. The references' had like inputs, and are left out with their warnings. The first steps were stopped after six on purpose, which the DFT code can call a failure.", "run_times": ["relaxations with a learned potential, and not DFT (78 atoms): 19 s on one shared H100.", "search for poses with the learned potential PET-MAD-S 1.6.0 and D3 (78 atoms): 1,154 s on 16 vCPUs (AMD EPYC).", "r²SCAN+rVV10 first steps from several poses in the DFT code, 3 runs (78 atoms): 424 to 1,100 s each on 8 vCPUs (AMD EPYC, Intel Xeon).", "r²SCAN+rVV10 relaxation, 4 runs (78 atoms): 73 to 509 s each on 8 vCPUs (AMD EPYC).", "r²SCAN+rVV10 single point, 3 runs (78 atoms): 306 to 752 s each on 16 vCPUs (AMD EPYC, Intel Xeon).", "rev-vdW-DF2 relaxation (78 atoms): 602 s on 8 vCPUs (AMD EPYC).", "rev-vdW-DF2 single point (78 atoms): 91 s on 16 vCPUs (AMD EPYC).", "vdW-DF2 relaxation (78 atoms): 852 s on 8 vCPUs (AMD EPYC).", "vdW-DF2 single point (78 atoms): 121 s on 16 vCPUs (AMD EPYC)."]}